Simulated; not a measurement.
{"formula": "YAl", "space_group": "Cmcm", "property": "electron–phonon coupling and superconductivity", "method": {"name": "An attempt at harmonic phonons and their coupling to the electrons by linear response in r²SCAN, without spin–orbit coupling, and then at the isotropic Eliashberg equations, with an assumed μ* of 0.13, the conventional value (arXiv:cond-mat/9604124), which we take at the phonons' root mean square energy", "program": "dft", "known_error": "In our tests on 39 superconductors it gave 0.3 to 5.5 times the measured transition temperature, and typically 1.3 times, on 20 its λ was typically 1.5 times the value inferred from experiment, and a few metals that hardly superconduct, or don't, got transitions of up to 12 K."}, "notes": ["The DFT code relaxed the crystal again in r²SCAN, where its volume is the same. Linear response gave its harmonic phonons and their coupling to the electrons, on a mesh that stands for a supercell 11 Å wide. The electrons' smearing of 0.4 eV, with which the phonons were calculated, can hide a weak charge-density wave. For the sums over the Fermi surface, the phonons and their coupling were interpolated onto a much denser mesh.", "Spin fluctuations are left out, and if they are strong here they would lower the transition, or remove it."], "caution": "Some of these results are doubtful; see the notes after them.", "structure": {"cell": {"a": 4.372, "b": 11.16, "c": 4.193}, "sites": [["Y", "4c", 0, 0.1407, 0.25], ["Al", "4c", 0, 0.4286, 0.25]], "relaxed_in": "r²SCAN", "starting_structure": "a calculated one from the Materials Project"}, "values": {"electron_phonon_coupling_lambda": null, "superconducting_temperature_K": null}, "ground_state": {"method": "r²SCAN", "program": "dft", "energy_above_hull_meV_per_atom": 9, "magnetic_order": "ferromagnetic"}, "notes_on_the_results": {"notes": ["No value is given. The ground state has moments, which a run in PBEsol didn't keep, and this calculation is of the crystal without them.", "The run's numbers follow all the same. They may be far off.", "Coupling: λ = 0.45, with 0.98 states per eV per atom at r²SCAN's Fermi level. The density of states is averaged over much less than 0.1 eV, and a mean over that range differs from it. The phonons that couple have a logarithmic mean of 16.1 meV and a root mean square of 20.8 meV, so λ⟨ω²⟩ = 193 meV². That product goes inversely as the mass of the atoms that move, so it weighs light atoms most, and compares the strength of scattering only between crystals of like masses. The highest phonon is 41.6 meV.", "Phonons under 14.7 meV give half of λ. By wavevector, the 42% of the zone that couples most strongly gives half. The three lowest of the 12 branches give 39%. By the atoms that move, Y gives 0.27 and Al gives 0.18.", "Transition: the isotropic Eliashberg equations give 0.63 K with an assumed repulsion of μ* = 0.13 at the phonons' root mean square energy, 1.3 K with 0.10 and 0.27 K with 0.16. McMillan's formula gives 0.75 K, and Allen and Dynes's 0.76 K.", "The anisotropic equations, which let the gap vary over the Fermi surface as it can in a clean crystal, and follow the density of states away from the Fermi level, give 0.96 K. At a quarter of that temperature, the middle 90% of the states at the Fermi level have gaps of 0.076 to 0.192 meV, a spread of 89% of their mean. With a transition under 1 K, that spread is unsure, and isn't among the values.", "The coupling makes the electrons 1 + λ = 1.45 times as heavy, and with that their heat capacity over the temperature is γ = 6.66 mJ/(mol K²) per formula unit. The bands alone give a plasma energy of E = 3.2 eV and a Fermi speed of v = 0.32 × 10⁶ m/s, in the mean over directions. Without defects, the London penetration depth is then ħc√(1 + λ)/E = 74 nm. Mitrović's fit gives a superconducting gap of Δ = 0.0966 meV for the isotropic transition, and so a coherence length of ħv/(πΔ(1 + λ)) = 483 nm.", "With an eighth of the points on the mesh for the Fermi surface, λ comes out within 1%, and the transition within 0.1 K. The full mesh's density of states is within 3% of the converged one. The phonons' own mesh wasn't refined. The phonons were calculated directly at none of the wavevectors that would double the primitive cell, so an instability there could be missed.", "The remaining notes are on the crystal's structure and ground state.", "The crystal lies 9 meV per atom above another structure of this formula, one built by analogy with a form of TbAl, in space group Pbcm.", "DFT often gives a metal weak moments that the real one lacks, so this one's may not be real."]}, "run_times": {"this_property": ["r²SCAN single point (4 atoms, 120 k-points): 5 s on 4 vCPUs (AMD EPYC).", "r²SCAN relaxation (4 atoms, 420 k-points, 5 steps): 14 s on 4 vCPUs (AMD EPYC).", "r²SCAN relaxation (4 atoms, 2,048 k-points, 3 steps): 10 s on 16 vCPUs (AMD EPYC).", "r²SCAN DFPT electron–phonon coupling with its ground state, Boltzmann resistivity and Eliashberg equations (4 atoms, 405 k-points, 15-point q-mesh, 7,680-point fine k- and q-mesh): 24 min on 16 vCPUs (AMD EPYC).", "Together these used 6.5 vCPU-hours."]}}